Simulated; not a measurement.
{"material": "ZrC on 4H-SiC(0001)", "family": "contacts to silicon carbide", "design": {"semiconductor": "4H-SiC", "face": "(0001)", "contact": "ZrC"}, "name": "ZrC on 4H-SiC(0001)", "semiconductor": "4H-SiC", "semiconductor_face": "(0001)", "contact": "ZrC", "contact_structure": "rock salt", "contact_space_group": "Fm-3m", "spin": "none, so any magnetic order is left out", "terminating_element": null, "segregated_element": null, "method": "Periodic cells of alternating semiconductor and contact, each with two interfaces and its own orientation of the contact, which takes the strain. The learned potential PET-MAD chose each cell's endings and arrangement. Our DFT code then relaxed all but the semiconductor's middle in r²SCAN (PAW, 480 eV). A barrier joins r²SCAN's Fermi level to the bulk's HSE06 band edges through the electrostatic potential in that middle, with spin–orbit coupling in the valence edge. It is the named face's, and the interface energy is the mean of that face's and the opposite one's. The interface energy is against the bulk semiconductor and the strained contact, whose strain energy is the learned potential's, at the chemical potentials given, and against the pure element for any added atoms. A relaxation has settled once its forces are under 0.12 eV/Å and the next step promises under 0.03 eV, or once they are under 0.35 eV/Å and two steps have gained under 0.03 eV.", "check_against_measurements": {"summary": "This method failed its comparison with measurements on such contacts. Against 8 published barriers of cleanly laid or reacted contacts on bare 6H-SiC, it was 0.39 eV off (root mean square), and 0.18 eV too high on average. Seven more, on oxygen-covered 3C-SiC, were 0.71 eV too low. Over all 15, the difference between two contacts was 0.51 eV off, which is worse than the 0.41 eV of predicting none, and had the right sign in only 12 of 23 pairs that differ by 0.2 eV or more. Most compounds, and interface energies, are unchecked. The calculated gaps are 0.11 to 0.14 eV under the measured ones in Hara's thesis (Kyoto University). So these values are this method's, and aren't known to be a real contact's.", "properties": {}}, "notes": ["with one cell, the barrier is that of the arrangement found, and another search could give a different one", "on this polar face the barrier is rough, as the potential's slope in the semiconductor's middle is followed in a straight line to the face", "every interface is clean and at 0 K; the search lets the outer 3 to 4 Å of each crystal mix, which for a reactive metal can take up most or all of the contact, as that may be only 11 Å thick", "the search is short and can miss the lowest arrangement, and the barriers have no image lowering or band bending", "the k-mesh is shifted to leave out the zone's centre, so states at a band's very edge aren't sampled; a negative barrier means that the Fermi level lies in the band, and its size is rough", "VASP supplied the band edges' small steps from the k-mesh to the true extrema, and the spin–orbit shift", "the search could add or remove outer atoms, so the element that meets the contact needn't be the one that usually ends this face"], "electron_barrier_eV": 2.02, "hole_barrier_eV": 1.12, "hse06_band_gap_eV": 3.14, "interface_energy_J_per_m2": 1.89, "values_are": "means over the cells", "cells_without_a_result": 0, "barrier_standard_error_eV": 0.27, "barrier_standard_error_is": "from the 0.27 eV by which such a contact's cells usually scatter", "chemical_potentials_against_the_elements_eV": {"Si": -0.36, "C": -0.36, "Zr": -1.77}, "cells": [{"contact_face": "(111)", "contact_strains_percent": [4.7, 4.7], "area_angstrom2": 73.7, "formula": "C116Si81Zr42", "electron_barrier_eV": 2.02, "hole_barrier_eV": 1.12, "interface_energy_J_per_m2": 1.89, "rough_electron_barrier_at_the_opposite_face_eV": 1.6, "k_mesh": [4, 4, 1], "largest_force_eV_per_angstrom": 0.08, "relaxation_settled": true, "thickest_mixed_layer_angstrom": 0.0, "contact_atoms": 77, "contact_atoms_over_3.6_angstrom_from_the_semiconductors": 56, "structure_from_the_learned_potential": {"lattice_angstrom": [[9.227, 0.0, 0.0], [-4.614, 7.991, 0.0], [0.651, -1.885, 38.471]], "species": ["Zr", "Zr", "Zr", "Zr", "Zr", "Zr", "Zr", "C", "C", "C", "C", "C", "C", "C", "Zr", "Zr", "Zr", "Zr", "Zr", "Zr", "Zr", "C", "C", "C", "C", "C", "C", "C", "C", "C", "Si", "Si", "Si", "Si", "Si", "Si", "Si", "Si", "Si", "C", "C", "C", "C", "C", "C", "C", "C", "C", "Si", "Si", "Si", "Si", "Si", "Si", "Si", "Si", "Si", "C", "C", "C", "C", "C", "C", "C", "C", "C", "Si", "Si", "Si", "Si", "Si", "Si", "Si", "Si", "Si", "C", "C", "C", "C", "C", "C", "C", "C", "C", "Si", "Si", "Si", "Si", "Si", "Si", "Si", "Si", "Si", "C", "C", "C", "C", "C", "C", "C", "C", "C", "Si", "Si", "Si", "Si", "Si", "Si", "Si", "Si", "Si", "C", "C", "C", "C", "C", "C", "C", "C", "C", "Si", "Si", "Si", "Si", "Si", "Si", "Si", "Si", "Si", "C", "C", "C", "C", "C", "C", "C", "C", "C", "Si", "Si", "Si", "Si", "Si", "Si", "Si", "Si", "Si", "C", "C", "C", "C", "C", "C", "C", "C", "C", "Si", "Si", "Si", "Si", "Si", "Si", "Si", "Si", "Si", "C", "C", "C", "C", "C", "C", "C", "C", "C", "Si", "Si", "Si", "Si", "Si", "Si", "Si", "Si", "Si", "Zr", "Zr", "Zr", "Zr", "Zr", "Zr", "Zr", "C", "C", "C", "C", "C", "C", "C", "Zr", "Zr", "Zr", "Zr", "Zr", "Zr", "Zr", "C", "C", "C", "C", "C", "C", "C", "Zr", "Zr", "Zr", "Zr", "Zr", "Zr", "Zr", "C", "C", "C", "C", "C", "C", "C", "Zr", "Zr", "Zr", "Zr", "Zr", "Zr", "Zr", "C", "C", "C", "C", "C", "C", "C"], "cartesian_positions_angstrom": [[-2.621, 7.607, -15.047], [-0.685, 1.91, -15.046], [3.282, 6.437, -15.047], [-0.007, 5.318, -15.039], [2.629, 3.042, -15.019], [5.26, 0.747, -15.017], [5.929, 4.174, -15.017], [4.605, 2.653, -13.64], [5.272, 6.072, -13.544], [7.236, 0.365, -13.543], [1.308, 1.52, -13.541], [-1.388, 3.822, -13.526], [1.976, 4.869, -13.526], [-0.613, 7.259, -13.525], [4.606, 7.979, -12.518], [3.988, 4.529, -12.428], [3.29, 1.182, -12.427], [6.539, 2.249, -12.428], [-1.937, 5.754, -12.394], [0.578, 3.425, -12.392], [1.338, 6.767, -12.388], [-0.003, 5.325, -10.546], [4.612, 2.662, -10.459], [3.098, 5.359, -10.406], [6.131, 0.005, -10.405], [7.705, 2.623, -10.405], [1.553, 2.675, -10.404], [6.154, 5.305, -10.401], [3.032, 0.002, -10.4], [4.612, 7.989, -10.304], [1.567, 4.467, -9.809], [-0.043, 7.114, -9.807], [-1.53, 4.394, -9.807], [3.079, 7.114, -9.774], [0.008, 1.764, -9.773], [-3.091, 7.098, -9.773], [4.639, 4.438, -9.737], [3.06, 1.796, -9.736], [6.137, 1.75, -9.736], [1.533, 4.447, -7.897], [-0.007, 7.092, -7.896], [-1.528, 4.436, -7.896], [3.067, 7.104, -7.865], [0.006, 1.779, -7.865], [-3.075, 7.093, -7.865], [4.612, 4.434, -7.856], [3.078, 1.776, -7.855], [6.148, 1.775, -7.856], [-1.54, 6.208, -7.253], [0.006, 3.551, -7.253], [1.534, 6.217, -7.254], [4.61, 6.22, -7.242], [6.161, 3.553, -7.244], [7.696, 0.886, -7.241], [3.068, 3.556, -7.243], [1.534, 0.88, -7.241], [4.611, 0.876, -7.243], [1.536, 6.214, -5.353], [4.614, 0.883, -5.349], [3.073, 3.553, -5.348], [4.612, 6.215, -5.346], [7.691, 0.888, -5.346], [6.155, 3.553, -5.35], [-1.536, 6.212, -5.353], [1.539, 0.885, -5.346], [0.002, 3.553, -5.353], [3.074, 7.102, -4.727], [6.153, 1.774, -4.727], [4.614, 4.44, -4.727], [-3.075, 7.1, -4.727], [0.002, 1.776, -4.727], [-1.535, 4.439, -4.726], [-0.0, 7.099, -4.726], [3.075, 1.774, -4.727], [1.536, 4.441, -4.726], [3.076, 7.103, -2.836], [6.152, 1.776, -2.836], [4.614, 4.44, -2.836], [-3.076, 7.103, -2.836], [0.0, 1.776, -2.836], [-1.538, 4.44, -2.836], [0.0, 7.103, -2.836], [3.076, 1.776, -2.836], [1.538, 4.44, -2.836], [0.0, 0.0, -2.205], [7.69, 2.664, -2.205], [6.152, 5.327, -2.205], [-1.538, 7.991, -2.205], [1.538, 2.664, -2.205], [0.0, 5.327, -2.205], [1.538, 7.991, -2.205], [4.614, 2.664, -2.205], [3.076, 5.327, -2.205], [0.0, 0.0, -0.312], [7.69, 2.664, -0.312], [6.152, 5.327, -0.312], [-1.538, 7.991, -0.312], [1.538, 2.664, -0.312], [0.0, 5.327, -0.312], [1.538, 7.991, -0.312], [4.614, 2.664, -0.312], [3.076, 5.327, -0.312], [3.076, 7.103, 0.312], [6.152, 1.776, 0.312], [4.614, 4.44, 0.312], [-3.076, 7.103, 0.312], [0.0, 1.776, 0.312], [-1.538, 4.44, 0.312], [0.0, 7.103, 0.312], [3.076, 1.776, 0.312], [1.538, 4.44, 0.312], [3.076, 7.103, 2.199], [6.152, 1.776, 2.199], [4.614, 4.44, 2.199], [-3.076, 7.103, 2.199], [0.0, 1.776, 2.199], [-1.538, 4.44, 2.199], [0.0, 7.103, 2.199], [3.076, 1.776, 2.199], [1.538, 4.44, 2.199], [1.538, 6.215, 2.83], [4.614, 0.888, 2.83], [3.076, 3.552, 2.83], [4.614, 6.215, 2.83], [7.69, 0.888, 2.83], [6.152, 3.552, 2.83], [-1.538, 6.215, 2.83], [1.538, 0.888, 2.83], [0.0, 3.552, 2.83], [1.534, 6.214, 4.726], [4.617, 0.885, 4.73], [3.072, 3.552, 4.73], [4.61, 6.216, 4.722], [7.692, 0.894, 4.722], [6.154, 3.557, 4.73], [-1.534, 6.214, 4.726], [1.541, 0.886, 4.723], [0.001, 3.558, 4.726], [3.069, 7.107, 5.34], [6.155, 1.78, 5.35], [4.61, 4.442, 5.349], [-3.074, 7.097, 5.341], [0.006, 1.783, 5.342], [-1.534, 4.443, 5.36], [0.0, 7.099, 5.36], [3.077, 1.773, 5.35], [1.534, 4.442, 5.361], [3.059, 7.115, 7.222], [-3.075, 7.082, 7.225], [0.02, 1.787, 7.227], [4.601, 4.441, 7.235], [6.161, 1.788, 7.237], [3.081, 1.766, 7.237], [-1.529, 4.441, 7.264], [-0.004, 7.097, 7.262], [1.533, 4.448, 7.263], [-4.613, 7.992, 7.809], [4.615, 2.664, 7.861], [-1.517, 2.659, 7.873], [3.072, 5.349, 7.869], [-1.553, 7.979, 7.871], [6.139, 0.022, 7.873], [6.14, 5.306, 7.876], [1.564, 2.667, 7.879], [-0.0, 5.33, 7.922], [4.612, 7.991, 9.655], [4.613, 2.664, 9.738], [3.053, 5.376, 9.767], [-1.488, 2.659, 9.777], [-1.57, 7.95, 9.772], [6.119, 0.053, 9.777], [6.118, 5.274, 9.783], [1.598, 2.666, 9.791], [-0.003, 5.329, 9.885], [0.078, 1.73, 10.367], [-3.154, 7.057, 10.363], [3.071, 7.192, 10.36], [4.531, 4.42, 10.444], [3.135, 1.719, 10.449], [6.171, 1.851, 10.448], [-0.014, 7.14, 10.468], [-1.564, 4.412, 10.47], [1.574, 4.439, 10.47], [-0.017, 5.341, 12.844], [5.947, 4.228, 12.96], [2.578, 3.076, 12.959], [5.249, 0.74, 12.967], [-2.584, 7.716, 12.981], [-0.8, 1.942, 12.975], [3.313, 6.376, 12.985], [7.238, 0.325, 14.054], [5.311, 6.145, 14.056], [1.233, 1.565, 14.06], [4.594, 2.682, 14.066], [-1.33, 3.844, 14.121], [-0.665, 7.225, 14.12], [1.934, 4.955, 14.121], [-1.967, 5.732, 15.531], [1.294, 6.835, 15.533], [0.618, 3.457, 15.53], [-4.632, 8.008, 15.546], [3.294, 1.167, 15.57], [6.556, 2.31, 15.569], [3.937, 4.56, 15.569], [3.289, 6.476, 16.811], [-2.654, 7.638, 16.812], [-0.691, 1.909, 16.812], [5.906, 4.191, 16.813], [5.252, 0.784, 16.813], [2.629, 3.055, 16.813], [-0.018, 5.342, 16.825], [1.296, 1.538, 18.171], [4.597, 2.677, 18.187], [1.963, 4.959, 18.177], [-0.677, 7.244, 18.178], [-1.338, 3.819, 18.177], [5.262, 6.102, 18.171], [7.231, 0.387, 18.171], [-4.631, 8.001, 19.499], [3.276, 1.151, 19.504], [0.641, 3.436, 19.496], [-1.996, 5.72, 19.498], [6.573, 2.296, 19.504], [3.939, 4.579, 19.501], [1.304, 6.86, 19.5], [2.617, 3.049, 20.811], [5.915, 4.199, 20.816], [3.282, 6.48, 20.814], [5.258, 0.771, 20.818], [-0.011, 5.339, 20.81], [-2.655, 7.621, 20.814], [-0.68, 1.916, 20.809], [1.285, 1.536, 22.191], [4.59, 2.681, 22.18], [1.963, 4.939, 22.192], [-0.68, 7.229, 22.18], [-1.322, 3.825, 22.191], [5.256, 6.097, 22.203], [7.243, 0.389, 22.179]]}, "structure_relaxed_in_r2scan": {"lattice_angstrom": [[9.227, 0.0, 0.0], [-4.614, 7.991, 0.0], [0.644, -1.879, 38.408]], "species": ["Zr", "Zr", "Zr", "Zr", "Zr", "Zr", "Zr", "C", "C", "C", "C", "C", "C", "C", "Zr", "Zr", "Zr", "Zr", "Zr", "Zr", "Zr", "C", "C", "C", "C", "C", "C", "C", "C", "C", "Si", "Si", "Si", "Si", "Si", "Si", "Si", "Si", "Si", "C", "C", "C", "C", "C", "C", "C", "C", "C", "Si", "Si", "Si", "Si", "Si", "Si", "Si", "Si", "Si", "C", "C", "C", "C", "C", "C", "C", "C", "C", "Si", "Si", "Si", "Si", "Si", "Si", "Si", "Si", "Si", "C", "C", "C", "C", "C", "C", "C", "C", "C", "Si", "Si", "Si", "Si", "Si", "Si", "Si", "Si", "Si", "C", "C", "C", "C", "C", "C", "C", "C", "C", "Si", "Si", "Si", "Si", "Si", "Si", "Si", "Si", "Si", "C", "C", "C", "C", "C", "C", "C", "C", "C", "Si", "Si", "Si", "Si", "Si", "Si", "Si", "Si", "Si", "C", "C", "C", "C", "C", "C", "C", "C", "C", "Si", "Si", "Si", "Si", "Si", "Si", "Si", "Si", "Si", "C", "C", "C", "C", "C", "C", "C", "C", "C", "Si", "Si", "Si", "Si", "Si", "Si", "Si", "Si", "Si", "C", "C", "C", "C", "C", "C", "C", "C", "C", "Si", "Si", "Si", "Si", "Si", "Si", "Si", "Si", "Si", "Zr", "Zr", "Zr", "Zr", "Zr", "Zr", "Zr", "C", "C", "C", "C", "C", "C", "C", "Zr", "Zr", "Zr", "Zr", "Zr", "Zr", "Zr", "C", "C", "C", "C", "C", "C", "C", "Zr", "Zr", "Zr", "Zr", "Zr", "Zr", "Zr", "C", "C", "C", "C", "C", "C", "C", "Zr", "Zr", "Zr", "Zr", "Zr", "Zr", "Zr", "C", "C", "C", "C", "C", "C", "C"], "cartesian_positions_angstrom": [[-2.62, 7.615, -15.041], [-0.675, 1.909, -15.042], [3.289, 6.436, -15.039], [-0.007, 5.314, -15.033], [2.63, 3.047, -15.012], [5.264, 0.741, -15.014], [5.942, 4.173, -15.018], [4.609, 2.653, -13.601], [5.268, 6.075, -13.512], [7.235, 0.371, -13.516], [1.316, 1.514, -13.52], [-1.386, 3.824, -13.504], [1.984, 4.87, -13.5], [-0.61, 7.266, -13.498], [4.61, 7.985, -12.525], [3.999, 4.53, -12.416], [3.295, 1.189, -12.42], [6.546, 2.248, -12.42], [-1.929, 5.756, -12.374], [0.576, 3.432, -12.37], [1.34, 6.761, -12.37], [-0.005, 5.326, -10.561], [4.612, 2.663, -10.464], [3.09, 5.363, -10.414], [6.128, 0.011, -10.403], [7.71, 2.629, -10.41], [1.559, 2.675, -10.404], [6.149, 5.303, -10.401], [3.033, -0.003, -10.41], [4.612, 7.991, -10.32], [1.568, 4.465, -9.799], [-0.041, 7.119, -9.798], [-1.535, 4.397, -9.798], [3.079, 7.121, -9.765], [0.012, 1.762, -9.765], [-3.095, 7.098, -9.764], [4.635, 4.438, -9.737], [3.064, 1.794, -9.737], [6.138, 1.756, -9.737], [1.531, 4.45, -7.894], [-0.008, 7.092, -7.894], [-1.527, 4.439, -7.893], [3.066, 7.106, -7.865], [0.007, 1.781, -7.865], [-3.076, 7.094, -7.865], [4.611, 4.438, -7.863], [3.077, 1.775, -7.862], [6.15, 1.777, -7.863], [-1.54, 6.21, -7.247], [0.004, 3.552, -7.248], [1.533, 6.219, -7.248], [4.609, 6.222, -7.239], [6.158, 3.555, -7.243], [7.697, 0.888, -7.239], [3.068, 3.556, -7.242], [1.534, 0.881, -7.239], [4.612, 0.879, -7.243], [1.535, 6.215, -5.352], [4.614, 0.884, -5.351], [3.072, 3.553, -5.35], [4.612, 6.215, -5.347], [7.691, 0.889, -5.346], [6.154, 3.553, -5.351], [-1.537, 6.212, -5.351], [1.539, 0.886, -5.347], [0.002, 3.553, -5.352], [3.074, 7.103, -4.723], [6.153, 1.775, -4.724], [4.613, 4.441, -4.724], [-3.075, 7.101, -4.723], [0.001, 1.777, -4.723], [-1.535, 4.44, -4.722], [-0.001, 7.1, -4.722], [3.075, 1.774, -4.724], [1.536, 4.442, -4.722], [3.076, 7.103, -2.836], [6.152, 1.776, -2.836], [4.614, 4.44, -2.836], [-3.076, 7.103, -2.836], [0.0, 1.776, -2.836], [-1.538, 4.44, -2.836], [0.0, 7.103, -2.836], [3.076, 1.776, -2.836], [1.538, 4.44, -2.836], [0.0, 0.0, -2.205], [7.69, 2.664, -2.205], [6.152, 5.327, -2.205], [-1.538, 7.991, -2.205], [1.538, 2.664, -2.205], [0.0, 5.327, -2.205], [1.538, 7.991, -2.205], [4.614, 2.664, -2.205], [3.076, 5.327, -2.205], [0.0, 0.0, -0.312], [7.69, 2.664, -0.312], [6.152, 5.327, -0.312], [-1.538, 7.991, -0.312], [1.538, 2.664, -0.312], [0.0, 5.327, -0.312], [1.538, 7.991, -0.312], [4.614, 2.664, -0.312], [3.076, 5.327, -0.312], [3.076, 7.103, 0.312], [6.152, 1.776, 0.312], [4.614, 4.44, 0.312], [-3.076, 7.103, 0.312], [0.0, 1.776, 0.312], [-1.538, 4.44, 0.312], [0.0, 7.103, 0.312], [3.076, 1.776, 0.312], [1.538, 4.44, 0.312], [3.076, 7.103, 2.199], [6.152, 1.776, 2.199], [4.614, 4.44, 2.199], [-3.076, 7.103, 2.199], [0.0, 1.776, 2.199], [-1.538, 4.44, 2.199], [0.0, 7.103, 2.199], [3.076, 1.776, 2.199], [1.538, 4.44, 2.199], [1.538, 6.215, 2.83], [4.614, 0.888, 2.83], [3.076, 3.552, 2.83], [4.614, 6.215, 2.83], [7.69, 0.888, 2.83], [6.152, 3.552, 2.83], [-1.538, 6.215, 2.83], [1.538, 0.888, 2.83], [0.0, 3.552, 2.83], [1.536, 6.213, 4.722], [4.616, 0.885, 4.727], [3.072, 3.55, 4.727], [4.61, 6.214, 4.721], [7.692, 0.89, 4.721], [6.152, 3.554, 4.727], [-1.536, 6.213, 4.722], [1.54, 0.884, 4.721], [0.0, 3.554, 4.723], [3.07, 7.105, 5.345], [6.154, 1.778, 5.35], [4.61, 4.44, 5.351], [-3.076, 7.096, 5.345], [0.005, 1.778, 5.346], [-1.535, 4.442, 5.357], [0.0, 7.098, 5.356], [3.076, 1.772, 5.351], [1.533, 4.44, 5.357], [3.063, 7.109, 7.226], [-3.078, 7.087, 7.227], [0.013, 1.781, 7.228], [4.603, 4.437, 7.237], [6.156, 1.784, 7.236], [3.081, 1.767, 7.237], [-1.534, 4.441, 7.254], [-0.001, 7.096, 7.252], [1.531, 4.441, 7.254], [-4.614, 7.99, 7.837], [4.613, 2.662, 7.874], [-1.524, 2.661, 7.869], [3.068, 5.34, 7.867], [-1.548, 7.978, 7.868], [6.142, 0.015, 7.875], [6.14, 5.31, 7.877], [1.556, 2.662, 7.878], [-0.002, 5.327, 7.906], [4.613, 7.988, 9.696], [4.612, 2.662, 9.771], [3.046, 5.357, 9.758], [-1.5, 2.668, 9.76], [-1.555, 7.952, 9.757], [6.136, 0.038, 9.775], [6.121, 5.292, 9.782], [1.579, 2.655, 9.784], [-0.004, 5.328, 9.856], [0.051, 1.742, 10.4], [-3.127, 7.071, 10.402], [3.074, 7.162, 10.397], [4.541, 4.438, 10.438], [3.11, 1.711, 10.442], [6.186, 1.83, 10.441], [-0.008, 7.132, 10.458], [-1.561, 4.419, 10.458], [1.558, 4.432, 10.457], [-0.016, 5.342, 12.914], [5.955, 4.241, 12.972], [2.574, 3.076, 12.972], [5.263, 0.728, 12.977], [-2.587, 7.693, 13.026], [-0.772, 1.944, 13.021], [3.299, 6.396, 13.028], [7.236, 0.344, 14.062], [5.304, 6.13, 14.062], [1.261, 1.569, 14.065], [4.6, 2.68, 14.041], [-1.321, 3.849, 14.128], [-0.66, 7.228, 14.138], [1.94, 4.953, 14.134], [-1.966, 5.733, 15.575], [1.293, 6.841, 15.573], [0.626, 3.458, 15.574], [-4.632, 8.01, 15.584], [3.302, 1.16, 15.596], [6.559, 2.314, 15.597], [3.931, 4.564, 15.598], [3.29, 6.478, 16.804], [-2.654, 7.636, 16.805], [-0.684, 1.913, 16.802], [5.911, 4.196, 16.806], [5.256, 0.787, 16.807], [2.627, 3.058, 16.806], [-0.016, 5.342, 16.818], [1.301, 1.539, 18.176], [4.596, 2.678, 18.194], [1.96, 4.964, 18.189], [-0.674, 7.245, 18.189], [-1.335, 3.824, 18.187], [5.259, 6.105, 18.179], [7.229, 0.393, 18.178], [-4.632, 8.007, 19.491], [3.279, 1.156, 19.49], [0.64, 3.439, 19.486], [-1.995, 5.724, 19.485], [6.574, 2.302, 19.492], [3.939, 4.581, 19.487], [1.303, 6.863, 19.486], [2.616, 3.056, 20.784], [5.915, 4.2, 20.785], [3.28, 6.486, 20.784], [5.254, 0.773, 20.793], [-0.014, 5.344, 20.785], [-2.654, 7.63, 20.783], [-0.677, 1.917, 20.776], [1.291, 1.541, 22.171], [4.592, 2.686, 22.166], [1.962, 4.95, 22.174], [-0.678, 7.239, 22.164], [-1.328, 3.829, 22.176], [5.254, 6.103, 22.18], [7.236, 0.396, 22.166]]}}], "notes_on_the_results": {"notes": ["the chemical potentials given are in the middle of the range that the two crystals allow; the search could add or remove atoms at those, as if from a reservoir, and the interface energy includes what that gained; had the two crystals been their only source, with pure elements left over, the same cells would give about 2.2 J/m², or less if those elements reacted in turn"]}, "run_times": ["structure search with the learned potential PET-MAD, 2 runs (105 to 239 atoms): 599 to 1,210 s each on 16 vCPUs (AMD EPYC, Intel Xeon).", "r²SCAN relaxation in our DFT code (239 atoms): 225 s on 16 vCPUs (Intel Xeon).", "r²SCAN single point in our DFT code (239 atoms): 774 s on 16 vCPUs (AMD EPYC)."]}